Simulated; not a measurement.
{"formula": "La3Al2Ge2", "space_group": "C2/m", "property": "orbital make-up of the electronic states", "method": {"name": "r²SCAN, with Löwdin's projections of the states", "program": "our DFT code", "known_error": "In our tests on 61 crystals, our DFT code and VASP agreed within 0.05 eV on a centre and 1 point on a share nine times in ten, but another choice of orbitals often changes a share by 10 to 60% of itself, and typically moves a centre by 0.1 eV, or by 0.3 for an early metal's d and 0.7 for a metal's p."}, "notes": ["Our DFT code projects the states on free atoms' orbitals, made orthogonal by Löwdin's method, and our own script averages over energy, so counts and shares are approximate.", "A shell's centre is the mean energy of the middle 80% of its filled states, over all its element's atoms, and its marks are the means around their 10% and 90% points. Its count includes its share of the bonds, so a formally empty shell has one too.", "Energies are from the Fermi level, and states are counted down to −12 eV, or −17 for La 5d, Al 3p, Ge 4s and Ge 4p. A shell may have gaps between its marks, so its centre is a mean and needn't be a level. Weight in a distant band can pull a mark far out, and the centre too.", "Densities of states are of both spins, and are converged to about 5%, except beside narrow peaks and in dips. Those at the Fermi level are averaged over about 0.1 eV, so beside a steep edge they take in its tail.", "The rest of the states lies in shells that aren't named, such as most elements' outer s, or in no orbital, as between the atoms. Most metals' empty p shells aren't projected on, so their neighbours' counts and shares take in part of that weight.", "The d shell of La is wide enough to take in part of the neighbours' states, so its weight in the filled states and at the Fermi level can be too high.", "The f shell of La is empty in the free atom, so its count is mixed in from other states, and its weight in the filled states and at the Fermi level depends much on the projection."], "caution": "The crystal's structure or ground state is in some doubt; see the notes after the results.", "structure": {"cell": {"a": 11.385, "b": 4.415, "c": 8.394, "beta": 117.83}, "sites": [["La", "2a", 0, 0, 0], ["La", "4i", 0.1594, 0, 0.6184], ["Al", "4i", 0.3098, 0, 0.07], ["Ge", "4i", 0.4552, 0, 0.6917]], "relaxed_in": "r²SCAN", "starting_structure": "a calculated one from the Alexandria database"}, "values": {"filled_shells": {"La 5d": {"electrons_per_atom": 2.1, "centre_eV": -1.74, "lower_mark_eV": -6.3, "upper_mark_eV": -0.3}, "La 4f": {"electrons_per_atom": 0.1, "centre_eV": -1.28, "lower_mark_eV": -4.2, "upper_mark_eV": -0.2}, "Al 3p": {"electrons_per_atom": 2.2, "centre_eV": -2.37, "lower_mark_eV": -7.1, "upper_mark_eV": -0.5}, "Ge 4s": {"electrons_per_atom": 1.3, "centre_eV": -8.1, "lower_mark_eV": -8.7, "upper_mark_eV": -5.3}, "Ge 4p": {"electrons_per_atom": 2.9, "centre_eV": -1.79, "lower_mark_eV": -3.7, "upper_mark_eV": -0.7}}, "states_at_the_fermi_level_per_eV_per_atom": 0.51, "mean_states_per_eV_per_atom_in_ranges_from_the_fermi_level": {"−1.5 to 0 eV": 0.75, "−0.3 to 0 eV": 0.6, "0 to 0.3 eV": 0.42, "0 to 1.5 eV": 0.59}, "shares_at_the_fermi_level_percent": {"La 5d": 62, "Al 3p": 14, "Ge 4p": 12, "La 4f": 6, "the rest": 5}, "states_at_the_fermi_level_per_eV_per_atom_of_its_element": {"La 5d": 0.74, "La 4f": 0.069, "Al 3p": 0.25, "Ge 4s": 0.006, "Ge 4p": 0.22}}, "ground_state": {"method": "r²SCAN", "program": "our DFT code", "energy_above_hull_meV_per_atom": 50, "magnetic_order": "none"}, "notes_on_the_results": {"notes": ["Within 1.5 eV of the Fermi level the density of states, per eV and atom and averaged over about 0.1 eV, is highest (1.14) at the upper end of that range. Within 1.5 eV of the Fermi level it is lowest (0.31) at +0.35 eV.", "The remaining notes are on the crystal's structure and ground state.", "The crystal lies 50 meV per atom above another structure of this formula, one from our own calculations in space group Immm."]}, "run_times": {"this_property": ["Our DFT code, r²SCAN single point with density of states (7 atoms, 9×9×9 k-mesh, 17×17×17 k-mesh for the density of states): 1.7 min on 16 vCPUs (Intel Xeon)."]}}